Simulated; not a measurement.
{"step": "Al(N(CH3)2)2I* → Al(N(CH3)2)I* + N(CH3)2*", "face": "η₂-CuAl(001)", "about": "Part of a network of reactions for the thermal atomic layer deposition of CuAl on itself. The slab was cut from the crystal at rev-vdW-DF2's lattice (a = 12.064, b = 4.085, c = 6.914 Å), and is 11.3 Å thick, with its lowest 70% of atoms held and Al and Cu outermost. That cell is monoclinic, with β = 124.9°. In rev-vdW-DF2 it had the lowest surface energy of 43 endings of 6 low-index faces that aren't polar, each in its smallest cell, at chemical potentials midway between those of the film's equilibria with its two neighbouring solids. In rev-vdW-DF2's tests of this slab with Cl, CO and an adatom, a finer k-mesh than the energies' moved an energy of adsorption by up to 0.02 eV (1.6%), a wider cell (where the site was the same) by 0.01 eV (1.1%), and more held layers by 0.05 eV (3.6%), where the percentages are of those energies' mean size. The film is taken to be this form of the crystal, though it may grow in another, or be amorphous.", "method": "Plane-wave PAW DFT in our DFT code. rev-vdW-DF2 made the structures and vibrations, from starts that learned potentials proposed, and r²SCAN+rVV10, optB88-vdW and RPBE are single points on those structures. optB88-vdW is close kin to rev-vdW-DF2, so their agreement shows little, and RPBE has no dispersion, so it binds large fragments too weakly. A star marks what is adsorbed. Each fragment is alone in its cell on a clean face, where a film that grows is crowded and rough. Energies are electronic, with no zero-point energy unless they say so. The slab is Al60Cu55, with its lowest 80 atoms held, in a cell of 1.23 nm² by 30 Å, with a dipole correction. Its k-mesh is 2×2 shifted for structures and 3×3 shifted for energies, which are extrapolated from a Gaussian smearing of 0.2 eV. Each energy had a search for lower electronic states. rev-vdW-DF2's also tested for a magnet, and the other methods have spin only where it found one. Wavenumbers are with the slab held still, so by the reduced mass the stretch of a bond to one of its atoms is too low, by up to about half where that atom is much the lighter. Reactants and products are each at their lowest found, and apart, from runs that aren't among those timed here. Free molecules and solids were relaxed in rev-vdW-DF2 too, in cells and meshes of their own, and each method has one cutoff for them and the slab. Atoms count as bonded within 1.22 times the sum of their covalent radii plus 0.1 Å, and hollows of different stacking aren't told apart.", "search": "The learned potential PET-MAD began 18 scans and 40 guesses with the bonds half made, and refined the lowest, which it also tried at 24 other places. Another learned potential climbed from 32 copies of the lowest tops. DFT tried 4 of the lowest paths, and a lower one may exist. Moves between sites and conformers are taken to be faster than the step. One calculator jumped between all these structures, which is the likely cause of any warning on its trajectory's energy.", "known_errors": ["Against 15 barriers of small molecules on Ru, Rh, Ir and NiAl, derived from measurements (three are those of functionals that match molecular beams, one of them RPBE), the mean absolute error was 0.41 eV (46% of the mean size) in rev-vdW-DF2, 0.50 (55%) in r²SCAN+rVV10, 0.35 (39%) in optB88-vdW and 0.16 (18%) in RPBE. On average rev-vdW-DF2 put the 7 from the gas 0.56 eV (77%) too low, the 5 splittings on the surface 0.29 eV (31%) too low and the 3 recombinations 0.28 eV (22%) too high. In rev-vdW-DF2, 29 differences between them of over 0.2 eV (0.87 on average) were 58% off, and 86% had the right sign. So rev-vdW-DF2 missed our pass mark (0.2 eV and 25%, with differences under 50% off and 85% right in sign). RPBE met it. Trends between faces are barely tested. No measured case had a halogen, a precursor or a large ligand, or was on Mo or a silicide.", "In all 26 whole reactions that were checked against tabulated enthalpies (of metal halides, carbonyls and RuO₄), all four methods put the way from the gaseous precursor to the film too far uphill, by a mean 1.6 to 1.9 eV a molecule (47% to 57% of the mean size). Their spread doesn't show this error, and how it's shared among the steps is unknown.", "A random 162 steps were searched again on PET-MAD alone, about three times as hard and from another seed. In rev-vdW-DF2 its top was over 0.1 eV lower (about 14% of a typical barrier) in 24, and that much higher in 11. Only 10 of the lower ones were converged saddles that lead to the products, and those were at most 0.5 eV lower.", "As a test of the program alone, VASP made r²SCAN+rVV10 single points on the same structures for 1099 steps of smaller fragments without spin. Its barriers differed from our DFT code's by a mean 0.004 eV (0.6% of their mean size), and by at most 0.03."], "outcome": "The top is a saddle that was converged on DFT's forces, with a negative curvature along its mode. DFT relaxations from its two sides gave the structures before and after it. Those could stop at 0.05 eV/Å, so either may be a shelf and no true minimum.", "top_above_the_reactants_eV": {"rev-vdW-DF2": 1.08, "r²SCAN+rVV10": 1.11, "optB88-vdW": 1.14, "RPBE": 0.96, "range": "0.18 eV, 17% of their mean size (0.06 eV without RPBE)"}, "top_above_the_free_molecule_eV": {"rev-vdW-DF2": -2.18, "r²SCAN+rVV10": -2.29, "optB88-vdW": -2.3, "RPBE": -0.65, "range": "1.65 eV, 89% of their mean size (0.12 eV without RPBE)", "signs": "agree"}, "reaction_energy_eV": {"rev-vdW-DF2": 0.3, "r²SCAN+rVV10": 0.39, "optB88-vdW": 0.34, "RPBE": 0.13, "range": "0.26 eV, 90% of their mean size (0.09 eV without RPBE)", "signs": "agree"}, "rates": {"about": "By transition-state theory, at kT/h over the highest in free energy of the top and the two sides, with no tunnelling, diffusion or count of equivalent paths. Where two fragments meet, a constant is per site, and is to be multiplied by both coverages. The adsorbate's atoms vibrate harmonically on a rigid slab, with imaginary modes and those under 50 cm⁻¹ raised to that, which understates the entropy of what is loosely bound.", "°C": [200, 300, 400], "forward": {"rev-vdW-DF2_zero_point_change_to_the_top_eV": -0.08, "rev-vdW-DF2_prefactor_over_the_top_at_300_°C_per_s": "3.6e+13", "log10_rate_constant_per_s": {"rev-vdW-DF2": [2.8, 4.7, 6.1], "r²SCAN+rVV10": [2.5, 4.5, 5.9], "optB88-vdW": [2.1, 4.2, 5.6], "RPBE": [4.1, 5.8, 7.0], "range": [2.0, 1.6, 1.4], "range_without_RPBE": [0.7, 0.5, 0.5]}}, "backward": {"rev-vdW-DF2_zero_point_change_to_the_top_eV": -0.03, "rev-vdW-DF2_prefactor_over_the_top_at_300_°C_per_s": "6.8e+12", "log10_rate_constant_per_s": {"rev-vdW-DF2": [4.9, 6.3, 7.3], "r²SCAN+rVV10": [5.5, 6.8, 7.7], "optB88-vdW": [4.6, 6.1, 7.1], "RPBE": [4.4, 5.9, 6.9], "range": [1.1, 0.9, 0.8], "range_without_RPBE": [0.9, 0.7, 0.6]}}, "from_the_gas": {"about": "Of an ideal gas that is trapped at every collision, and then either leaves or takes this step, on 15 sites a nm².", "collisions_per_site_and_s_at_10_Pa": [5200.0, 4700.0, 4400.0], "log10_chance_per_collision": {"rev-vdW-DF2": [0.0, 0.0, 0.0], "r²SCAN+rVV10": [0.0, 0.0, 0.0], "optB88-vdW": [0.0, 0.0, 0.0], "RPBE": [-0.4, -1.2, -1.9], "range": [0.4, 1.2, 1.9], "range_without_RPBE": [0.0, 0.0, 0.0]}}}, "in_rev-vdW-DF2": {"apart": {"Al(N(CH3)2)2I*": "Al to 1 Al; N to 1 Al (×2)", "Al(N(CH3)2)I*": "Al to 3 Al and 2 Cu; N to 1 Al", "N(CH3)2*": "N to 2 Al"}, "along_the_path": {"before": {"eV_against_the_top_on_the_structures_mesh": -0.32, "parting_Al1–N6_Å": 2.0, "bonded": "Al to 3 Al and 1 Cu; N to 1 Al (×2); I to 1 Al"}, "top": {"eV_against_the_top_on_the_structures_mesh": 0.0, "parting_Al1–N6_Å": 2.71, "bonded": "Al to 2 Al and 1 Cu; N to 1 Al (×2)"}, "after": {"eV_against_the_top_on_the_structures_mesh": -0.09, "parting_Al1–N6_Å": 3.67, "bonded": "Al to 2 Al and 1 Cu; N to 1 Al (×2)"}}, "at_the_top": {"bonds_to_the_slab_Å": {"Al1–Cu(s)": [2.37], "Al1–Al(s)": [2.84, 2.94], "N6–Al(s)": [1.91], "N15–Al(s)": [2.0]}, "own_bonds_Å": {"C2–N6": 1.46, "N6–C7": 1.47, "Al1–N15": 2.06, "C11–N15": 1.48, "N15–C16": 1.48, "Al1–I20": 2.56}, "bader_charge_e": -0.72, "bader_charges_e": {"Al1": 1.65, "C2": 0.32, "N6": -1.35, "C7": 0.31, "C11": 0.28, "N15": -1.48, "C16": 0.28, "I20": -0.69}, "work_function_eV": {"clean": 4.09, "with_it": 4.1}, "d_band_centre_of_the_bonded_atoms_when_clean_eV": -3.45, "largest_move_of_a_slab_atom_Å": 0.4, "wavenumbers_cm-1": "69i 15 44 61 71 84 110 131 156 190 202 225 236 250 263 268 273 280 291 323 379 433 478 501 881 903 1012 1025 1066 1070 1090 1111 1118 1134 1198 1199 1374 1377 1396 1404 1404 1419 1422 1423 1430 1437 1444 1448 2825 2851 2878 2886 2891 2923 2948 2959 2962 2964 2966 2996", "structure_Å": "Al1 0.00 0.00 2.11; C2 -0.10 3.41 2.59; H3 0.12 3.27 3.66; H4 -0.39 4.47 2.43; H5 0.85 3.24 2.04; N6 -1.12 2.47 2.14; C7 -2.27 2.52 3.04; H8 -1.96 2.27 4.07; H9 -2.75 3.52 3.06; H10 -3.04 1.79 2.72; C11 1.13 -2.72 2.90; H12 1.02 -2.54 3.99; H13 1.11 -3.81 2.72; H14 2.11 -2.33 2.58; N15 0.04 -2.06 2.15; C16 -1.25 -2.55 2.68; H17 -1.33 -3.65 2.57; H18 -2.09 -2.08 2.13; H19 -1.35 -2.30 3.75; I20 0.68 0.44 4.54; Al(s) 0.35 -2.18 0.18; Cu(s) -0.60 0.16 -0.17; Al(s) 1.86 0.32 -0.01; Al(s) -1.55 2.43 0.28"}}, "notes": ["No barrier was sought between the gas and its adsorbed state."], "run_times": ["a search for a fragment's poses with the learned potential PET-MAD (135 atoms): 1,501 s on 16 vCPUs (Intel Xeon).", "a search for a step's saddles with the learned potential PET-MAD (135 atoms): 1,577 s on 16 vCPUs (Intel Xeon).", "rev-vdW-DF2 search for a saddle and its ends in our DFT code, with the learned potential PET-MAD choosing the steps, 2 runs (135 atoms): 1,645 to 18,149 s each on 16 vCPUs (Intel Xeon).", "rev-vdW-DF2 relaxation of a slab in our DFT code (115 atoms): 109 s on 16 vCPUs (Intel Xeon).", "rev-vdW-DF2 single point on a slab in our DFT code, with a search for lower electronic states, 3 runs (115 to 135 atoms): 36 to 996 s each on 16 vCPUs (AMD EPYC, Intel Xeon).", "r²SCAN+rVV10 single point on a slab in our DFT code, with a search for lower electronic states, 2 runs (115 to 135 atoms): 219 to 228 s each on 16 vCPUs (AMD EPYC).", "optB88-vdW single point on a slab in our DFT code, with a search for lower electronic states, 2 runs (115 to 135 atoms): 97 to 135 s each on 16 vCPUs (AMD EPYC, Intel Xeon).", "RPBE single point on a slab in our DFT code, with a search for lower electronic states, 2 runs (115 to 135 atoms): 85 to 94 s each on 16 vCPUs (AMD EPYC, Intel Xeon).", "searches for saddles and their ends with a learned potential, and not DFT (135 atoms): 37 s on one shared H100.", "rev-vdW-DF2 force constants of an adsorbate by finite differences in our DFT code, 4 runs (135 atoms): 888 to 2,540 s each on 16 vCPUs (AMD EPYC, Intel Xeon)."]}